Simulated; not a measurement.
{"formula": "Na2CuH3", "space_group": "Cmce", "property": "point defect", "of": {"defect": "Zn on Cu's site"}, "method": {"name": "r²SCAN supercell at one k-point, searched from several starting structures in PBEsol, corrected for its size, and set against HSE06's band edges", "program": "VASP 6.6.1, with our DFT code for the band edges and the permittivity, and pydefect 0.10.1 for the correction"}, "notes": ["Charges from +1 to −1 were calculated, in a supercell of 96 atoms whose images lie 10.1 Å apart. There, at one mean-value k-point, away from Γ, VASP relaxed twelve defect structures with PBEsol, and then, with r²SCAN, the best at each charge that the defect held. A relaxation stops, often at its first step in the second functional, once it is predicted to gain under 4 meV more in the first or 8 meV in the second, and that gain is counted. One that runs out of steps may have up to 50 meV left. The size correction (after Kumagai and Oba) uses a static permittivity of 9.9 to 12.4 by axis.", "The remaining notes are on the crystal's structure and ground state.", "The gap in r²SCAN is typically 20 to 30% too narrow, by our tests."], "caution": "Some of these results are doubtful; see the notes after them.", "values": {"host_band_gap_eV": 3.65, "stable_charges": null, "transition_levels": [{"charges": "+1/0", "above_valence_band_eV": null, "below_conduction_band_eV": null}, {"charges": "0/-1", "above_valence_band_eV": null, "below_conduction_band_eV": null}], "formation_energy_with_fermi_level_at_valence_band_top_eV": {"+1": -1.0, "0": null, "-1": 4.03}, "formation_energy_with_fermi_level_in_mid_gap_eV": null, "growth_for_these_energies": {"chemical_potentials_from_elements_at_0_K_eV": {"Zn": -0.3, "Cu": 0.0}, "in_equilibrium_with": ["elemental Cu", "solid NaH from the Materials Project", "solid Cu₃Zn (structure by analogy)"]}, "unpaired_electrons": {"+1": 0, "0": 1, "-1": 0}}, "structure": {"cell": {"a": 5.058, "b": 9.865, "c": 11.423}, "sites": [["Na", "8f", 0, 0.0472, 0.1527], ["Na", "8f", 0, 0.1508, 0.5708], ["Cu", "8f", 0, 0.2462, 0.3298], ["H", "8e", 0.25, 0.303, 0.25], ["H", "8f", 0, 0.0868, 0.366], ["H", "8f", 0, 0.1553, 0.9456]], "relaxed_in": "r²SCAN", "starting_structure": "a guess, made by putting other elements into another crystal's structure, and relaxing or resizing it with learned potentials"}, "ground_state": {"method": "r²SCAN", "program": "our DFT code", "energy_above_hull_meV_per_atom": 0, "magnetic_order": "none"}, "notes_on_the_results": {"notes": ["Aligned by the mean electrostatic potential, HSE06's valence-band top lies 0.68 eV below r²SCAN's, and its conduction-band bottom 0.06 eV above r²SCAN's, whose gap is 2.90 eV with the supercell's settings. Unless it is said below, a deep level stays put while those edges move, so its depth changes by that edge's shift.", "The charges' crossing (+1/−1) lies 2.51 eV above the valence-band top.", "At a charge of +1, it has 4 H at 1.63 to 1.68 Å, where Cu had 4 H at 1.63 to 1.66 Å. At a charge of −1, it has 3 H at 1.66 to 1.80 Å, where Cu had 4 H at 1.63 to 1.66 Å (of which 1 H is now 3.71 Å away), and lies 0.5 Å off the site, and 2 H atoms have moved 2.0 to 2.3 Å off their sites. At a charge of 0 the defect has the localised electron. 29% of its orbital is on one Cu, with 27% on one Zn and 10% on one H nearby. The Cu's 4 bonds to H, of 1.61 to 1.66 Å, lengthen by between 0.05 and 0.10 Å. The Cu moves 0.30 Å relative to those neighbours.", "By these energies the crystal can't form from H₂ at 1000 K and 1 bar (−0.71 eV for H), so the growth that needs the least of that gas is taken, whether or not it is the best.", "The following capture's numbers are only for information, and aren't settled, since the energy of one of its two charges isn't. At a charge of 0 the defect can capture a hole from the valence-band top, which frees 2.28 eV. The atoms then move, by 3.7 amu^½ Å in mass-weighted distance, and give 1.22 eV to phonons, so the emission peaks at 1.06 eV. Of that relaxation, 0.24 eV is the correction for the cell's size, mostly for the ions' polarisation beyond it. The motion and its forces are only those within the cell. By the forces that set off that motion, the phonons' mean energy is 106 meV, and so the Huang–Rhys factor is 12. That makes the band 0.85 eV wide at half its height in the cold, and 0.86 eV at 300 K. The two states' parabolas cross 0.23 eV up, which is the classical barrier to capture without light. Any error in HSE06's gap passes into these energies.", "At a charge of 0 the electron is loosely trapped. In our tests such ones came out up to 1.1 eV deeper than in HSE06, so that charge's energy and levels aren't settled. That charge may be the lowest in mid-gap, so the energy there isn't settled.", "These numbers aren't settled, and are only for information. The charges that came out stable are +1, 0 and −1. With the Fermi level at the valence-band top, the formation energy came out at 1.28 eV at a charge of 0. A localised carrier's energy is from an orbital of the distorted cell without it, and moves with its band edge from r²SCAN to HSE06. Counted from the valence-band top, the runs put the level (+1/0) at 2.28 eV and the level (0/−1) at 2.75 eV. In mid-gap the formation energy came out at 0.82 eV.", "With the Fermi level less than 1.00 eV above the valence-band top its energy is below zero, so it would form until it had pushed the Fermi level back.", "Only the nearest neighbours are listed, so longer bonds may be left out. HSE06 often makes so wide a gap too narrow, by a few tenths of an eV or, in the widest, by over 2 eV, so levels may lie further from one edge or both than is given, and one just inside the true gap may be missed. The edges' error also passes into the formation energies of charged states, and of those with a shallow or localised carrier.", "The remaining notes are on the crystal's structure and ground state.", "Learned potentials relaxed some other structures of this formula and put them higher, and DFT didn't calculate them, so one may still be lower."], "on_the_method": {"known_error": "Twenty donors' levels were 0.15 eV from measured ones on average, but the seven deeper than 0.1 eV were 0.4 off and the worst 1.4; formation energies were 0.5 eV off for Schottky and Frenkel pairs, nearly all in halides, and a like calculation of neutral oxygen vacancies was 0.8 eV off."}}, "run_times": {"this_property": ["Our DFT code, r²SCAN single point (24 atoms, 30 k-points): 9 s on 4 vCPUs (Intel Xeon).", "Our DFT code, HSE06 single point with band energies (24 atoms, 30 k-points, bands at 2 k-points): 54 s on 16 vCPUs (AMD EPYC).", "Our DFT code, r²SCAN single point with band energies (24 atoms, 108 k-points, bands at 4 k-points): 18 s on 4 vCPUs (Intel Xeon).", "Our DFT code, r²SCAN DFPT Γ-point phonons, permittivity and Born charges with their ground state (24 atoms, 81 k-points, further k-points of its own for the field's response): 84 s on 16 vCPUs (Intel Xeon).", "pydefect, finite-size charge corrections, 17 runs: 2 to 4 s each on 4 vCPUs (AMD EPYC), summing to 40 s.", "Its runs, timed or not, include those on the perfect crystal, and any on an element, but not those behind its hull of competing phases."]}}